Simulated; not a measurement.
{"formula": "Hf4CuAg", "space_group": "P4/mmm", "property": "Bader charges", "method": {"name": "r²SCAN, with Bader's analysis of the density", "program": "our DFT code", "known_error": "In our tests on over 100 crystals, our DFT code's and VASP's mean charges of an element differed by 0.01 e in the median, and by about 0.3 e at most, in perchlorates, where our DFT code's match a calculation with all the electrons."}, "notes": ["A Bader charge is not an oxidation state: in a salt it's usually smaller, and in an alloy it also counts how the atoms share the space.", "Our own script averages the atoms' charges, and gives any maximum of the density on a bond between two like atoms of a non-metal or metalloid to those atoms.", "Electrons between the atoms, as in an electride, count as an atom's unless the density has a maximum there.", "The values leave out spin–orbit coupling."], "caution": "Some of these results are doubtful; see the notes after them.", "structure": {"cell": {"a": 3.182, "c": 11.548}, "sites": [["Hf", "2g", 0, 0, 0.3283], ["Hf", "2h", 0.5, 0.5, 0.1494], ["Cu", "1a", 0, 0, 0], ["Ag", "1d", 0.5, 0.5, 0.5]], "relaxed_in": "r²SCAN", "starting_structure": "a calculated one from the Alexandria database"}, "values": {"mean_charges_e": {"Hf": null, "Cu": -1.24, "Ag": -1.16}, "mean_basin_volumes_Å3": {"Hf": 18.1, "Cu": 19.0, "Ag": 23.0}, "electrons_outside_the_atoms_per_formula_unit": null}, "ground_state": {"method": "r²SCAN", "program": "our DFT code", "energy_above_hull_meV_per_atom": 1, "magnetic_order": "none"}, "notes_on_the_results": {"notes": ["The density has maxima away from the nuclei, whose 0.53 electrons per formula unit belong to no atom.", "Some are so faint that a small change of the density could remove them. Hf has +0.73 e with them and about +0.60 without, so its charge is not settled.", "The basins leave out 2% of the cell, where the density is under 0.001 electrons per bohr³ or belongs to no atom."]}, "run_times": {"this_property": ["Our DFT code, r²SCAN single point with Bader charges (6 atoms, 726 k-points): 35 s on 4 vCPUs (AMD EPYC)."]}}